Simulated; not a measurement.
{"formula": "FeTa2Se6", "space_group": "C2/m", "property": "orbital make-up of the electronic states", "method": {"name": "r²SCAN+rVV10, with Löwdin's projections of the states", "program": "our DFT code", "known_error": "In our tests on 61 crystals, our DFT code and VASP agreed within 0.05 eV on a centre and 1 point on a share nine times in ten, but another choice of orbitals often changes a share by 10 to 60% of itself, and typically moves a centre by 0.1 eV, or by 0.3 for an early metal's d and 0.7 for a metal's p."}, "notes": ["Our DFT code projects the states on free atoms' orbitals, made orthogonal by Löwdin's method, and our own script averages over energy, so counts and shares are approximate.", "A shell's centre is the mean energy of the middle 80% of its filled states, over all its element's atoms, and its marks are the means around their 10% and 90% points. Its count includes its share of the bonds, so a formally empty shell has one too.", "Energies are from the Fermi level, and states are counted down to −12 eV, or −17 for Ta 5d and Se 4p. A shell may have gaps between its marks, so its centre is a mean and needn't be a level. Weight in a distant band can pull a mark far out, and the centre too.", "Densities of states are of both spins, and are converged to about 5%, except beside narrow peaks and in dips. Those at the Fermi level are averaged over about 0.1 eV, so beside a steep edge they take in its tail.", "The rest of the states lies in shells that aren't named, such as most elements' outer s, or in no orbital, as between the atoms. Most metals' empty p shells aren't projected on, so their neighbours' counts and shares take in part of that weight.", "These states are calculated without spin–orbit coupling, which would split Se 4p and Ta 5d.", "The remaining notes are on the crystal's structure and ground state.", "Without a U, r²SCAN+rVV10 can turn an insulating sulfide or selenide with moments into a metal, as r²SCAN did GaV₄S₈ in our tests, though most such metals had no gap in HSE06 either.", "r²SCAN+rVV10 can give a metal moments that are too large, or that the real one lacks, and can choose the wrong order."], "caution": "The crystal's structure or ground state is in some doubt; see the notes after the results.", "structure": {"cell": {"a": 12.786, "b": 3.401, "c": 10.416, "beta": 118.86}, "sites": [["Fe", "2a", 0, 0, 0], ["Ta", "4i", 0.3267, 0, 0.7159], ["Se", "4i", 0.0023, 0, 0.231], ["Se", "4i", 0.2121, 0, 0.1217], ["Se", "4i", 0.3367, 0, 0.4592]], "relaxed_in": "r²SCAN+rVV10", "starting_structure": "a calculated one from the Alexandria database"}, "values": {"filled_shells": {"Fe 3d": {"electrons_per_atom": 6.5, "centre_eV": -3.12, "lower_mark_eV": -4.9, "upper_mark_eV": -1.0}, "Ta 5d": {"electrons_per_atom": 3.8, "centre_eV": null, "lower_mark_eV": null, "upper_mark_eV": -1.0}, "Se 4p": {"electrons_per_atom": 4.4, "centre_eV": -3.46, "lower_mark_eV": -5.7, "upper_mark_eV": -1.3}}, "states_at_the_fermi_level_per_eV_per_atom": 0.17, "mean_states_per_eV_per_atom_in_ranges_from_the_fermi_level": {"−1.5 to 0 eV": 0.43, "−0.3 to 0 eV": 0.19, "0 to 0.3 eV": 0.21, "0 to 1.5 eV": 0.43}, "shares_at_the_fermi_level_percent": {"Se 4p": 36, "Ta 5d": 29, "Fe 3d": 28, "the rest": 6}, "states_at_the_fermi_level_per_eV_per_atom_of_its_element": {"Fe 3d": 0.43, "Ta 5d": 0.22, "Se 4p": 0.093}}, "ground_state": {"method": "r²SCAN+rVV10", "program": "our DFT code", "energy_above_hull_meV_per_atom": 30, "magnetic_order": "antiferromagnetic", "kind_of_order_is_decided_in_this_method": false}, "notes_on_the_results": {"notes": ["Part of Ta 5d lies far down, among the s bands, which pull its lower mark down to −9.6 eV, and can pull its centre too, which comes out at −3.46 eV, so neither is given as a value.", "Within 1.5 eV of the Fermi level the density of states, per eV and atom and averaged over about 0.1 eV, is highest (0.77) at +1.00 eV. Within 1.5 eV of the Fermi level it is lowest (0.15) at +0.10 eV.", "The remaining notes are on the crystal's structure and ground state.", "The magnetic order is undecided, since the lowest states are too close to rank with confidence."]}, "run_times": {"this_property": ["Our DFT code, r²SCAN+rVV10 single point with density of states (18 atoms, 160 k-points, 798-point k-mesh for the density of states, spin-polarised): 2.1 min on 16 vCPUs (AMD EPYC)."]}}